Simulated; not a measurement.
{"formula": "CeBr2F", "space_group": "R3m", "property": "Bader charges", "method": {"name": "r²SCAN+rVV10, with Bader's analysis of the density", "program": "our DFT code", "known_error": "In our tests on over 100 crystals, our DFT code's and VASP's mean charges of an element differed by 0.01 e in the median, and by about 0.3 e at most, in perchlorates, where our DFT code's match a calculation with all the electrons."}, "notes": ["A Bader charge is not an oxidation state: in a salt it's usually smaller, and in an alloy it also counts how the atoms share the space.", "Our own script averages the atoms' charges, and gives any maximum of the density on a bond between two like atoms of a non-metal or metalloid to those atoms.", "The remaining notes are on the crystal's structure and ground state.", "r²SCAN leaves the 4f electron of trivalent Ce at the Fermi level, which can make an insulator a metal. A partly filled 4f shell has several states in r²SCAN, and a calculation can end in one that is up to 0.1 eV per atom above the lowest.", "r²SCAN+rVV10 can choose the wrong magnetic order, or give one to a crystal that really has none."], "caution": "The crystal's structure or ground state is in some doubt; see the notes after the results.", "values": {"mean_charges_e": {"Ce": 2.13, "Br": -0.66, "F": -0.81}, "mean_basin_volumes_Å3": {"Ce": 18.6, "Br": 36.9, "F": 11.8}}, "structure": {"cell": {"a": 4.159, "c": 20.989}, "sites": [["Ce", "3a", 0, 0, 0], ["Br", "3a", 0, 0, 0.2401], ["Br", "3a", 0, 0, 0.4265], ["F", "3a", 0, 0, 0.6666]], "relaxed_in": "r²SCAN+rVV10", "starting_structure": "a calculated one from the Alexandria database"}, "ground_state": {"method": "r²SCAN+rVV10", "program": "our DFT code", "energy_above_hull_meV_per_atom": 0, "magnetic_order": "ferromagnetic", "kind_of_order_is_decided_in_this_method": false}, "notes_on_the_results": {"notes": ["The remaining notes are on the crystal's structure and ground state.", "The crystal's relaxation began in space group Cm with 4 atoms in the primitive cell, and ended within 0.03 Å of the higher symmetry of space group R3m.", "The magnetic order is undecided, since the lowest states are too close to rank with confidence.", "The gap depends on the order: in r²SCAN+rVV10 and on the same k-points, another state, with opposed spins and no net moment, has a gap that is 0.07 eV wider.", "Beside the open 4f shell of trivalent Ce, the gap in r²SCAN+rVV10 usually opens at the 4f levels, and one of this size was typically a third of HSE06's in our tests."]}, "run_times": {"this_property": ["Our DFT code, r²SCAN+rVV10 single point with Bader charges (16 atoms, 5×5×5 k-mesh, spin-polarised): 5.6 min on 16 vCPUs (Intel Xeon)."]}}